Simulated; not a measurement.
{"formula": "Y2PdSi3", "space_group": "Imm2", "property": "optical response and colour of a metal", "method": {"name": "r²SCAN", "program": "dft", "known_error": "In our tests on 21 metals, its reflectance near 633 nm missed the measured one by 4 percentage points in the median, but by 19 to 28 in copper, TiN and AuAl₂, and in an earlier test by 38 in VN."}, "notes": ["The spectrum is that of independent particles, without local fields or spin–orbit coupling. The free electrons' damping isn't calculated, but taken as 0.1 eV. The transitions between bands are smeared by 0.1 eV, and their lifetimes, which would smooth peaks and dips, are left out.", "A reflectance is a flat surface's at normal incidence, and the colour is that of its mirror reflection in daylight. They and ε are means over polarisations. The film is free-standing and has that mean ε, and the sunlight is AM1.5G. The sphere is far smaller than the wavelength, and a value for a range is a mean over photon energy.", "The lowest plasmon is taken as the first energy at which ε₁ rises through zero with an ε₂ under 2, or under 5 if that zero is sharp. The strongest peak of energy loss can lie far higher. Over 8 eV ε₁ often grazes zero, so the plasmon can be many eV wide, and another zero could have counted. Its energy hasn't been tested against measurement."], "caution": "The crystal's structure or ground state is in some doubt; see the notes after the results.", "values": {"unscreened_plasma_energy_of_free_electrons_eV": 3.83, "least_unscreened_plasma_energy_over_polarisations_eV": 3.47, "polarisation_of_plasmon_and_onset": "along a", "lowest_plasmon_eV": 14.84, "interband_onset_eV": null, "reflectance_percent": {"450 nm": 48, "550 nm": 45, "633 nm": 46, "650 nm": 47}, "permittivity_at_633_nm": {"ε1": 2.2, "ε2": 14}, "interband_ε2": {"0.5 eV": 29, "0.75 eV": 21, "1 eV": 26, "1.25 eV": 28, "1.5 eV": 23, "2 eV": 14, "3 eV": 13, "5 eV": 9.0}, "colour_CIELAB": {"L*": 73, "a*": 0, "b*": -2, "C*": 2}, "sunlight_absorbed_by_an_opaque_piece_percent": 47, "daylight_through_a_10_nm_film_percent": 29, "width_of_hyperbolic_range_eV": 0.0, "absorption_of_a_small_sphere_in_water_um2_per_um3": {"400 to 700 nm": 15, "700 to 1350 nm": 5.9}, "mean_interband_ε2_from_800_to_2500_nm": 25}, "structure": {"cell": {"a": 3.947, "b": 4.145, "c": 14.227}, "sites": [["Y", "2a", 0, 0, 0], ["Y", "2b", 0, 0.5, 0.26], ["Pd", "2a", 0, 0, 0.5898], ["Si", "2a", 0, 0, 0.4256], ["Si", "2b", 0, 0.5, 0.6706], ["Si", "2b", 0, 0.5, 0.8339]], "relaxed_in": "r²SCAN", "starting_structure": "a guess, made by putting other elements into another crystal's structure, and relaxing or resizing it with learned potentials"}, "ground_state": {"method": "r²SCAN", "program": "dft", "energy_above_hull_meV_per_atom": 56, "magnetic_order": "none"}, "notes_on_the_results": {"notes": ["The free electrons' plasma energy is 3.83 eV (4.2 along a, 3.7 along b and 3.5 along c). The plasmon is given for light polarised along a, where the crystal conducts best. That polarisation's ε₁ first rises through zero at 0.90 eV, but with an ε₂ of 27 that is too damped to count as a plasmon. The lowest zero that is sharp, or has little loss, is the plasmon at 14.84 eV.", "Up to 8 eV, the mean ε₂ of the transitions between bands has a local peak of 28 at 1.3 eV. For light polarised along a, the ε₂ of the transitions between bands is already over 1 at 0.3 eV, the lowest energy that is looked at, so no onset is given. A clear window, in which it stays under 1 just above the plasmon, is looked for only where the plasmon lies under 5 eV.", "At 633 nm, by axis, ε is −2.2 + 15i along a, 5.1 + 12i along b and 3.7 + 15i along c. Depending on the polarisation, it reflects 52% along a, 40% along b and 45% along c, a contrast of 12 points.", "The absorption of a small sphere of it in water has no strong, clear peak between 0.5 and 5 eV, but rises to 57 μm² per μm³ by 5 eV. The sphere's plasmon needs ε₁ near −3.5 and a small ε₂.", "From 3.17 eV to 4.81 eV, ε₁ is negative for one polarisation and positive for another, and that is the widest of several such stretches. But to count as hyperbolic it has to be larger in size than ε₂ in both, and no such range is 0.05 eV wide. Within that stretch it comes nearest at 3.68 eV, where ε is −2.3 + 9.9i along a, 2.7 + 10i along b and 1.9 + 14i along c.", "The remaining notes are on the crystal's structure and ground state.", "The crystal lies 56 meV per atom above another structure of this formula, one from the Materials Project in space group P6/mmm."]}, "run_times": {"this_property": ["r²SCAN single point with independent-particle optics (6 atoms, 512 k-points, 77 bands, k·p interpolation between the k-points): 91 s on 4 vCPUs (Intel Xeon)."]}}